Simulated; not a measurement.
{"property": "how strain changes a hop's barrier", "host": "wurtzite BeO", "formula": "BeO", "defect": "an interstitial Cr", "symbol": "Cr_i", "method": "Plane-wave PAW DFT, in a supercell of 224 sites with one k-point away from Γ, Gaussian smearing of 0.01 eV and no symmetry, at 0 K and without vibrations, dispersion or spin–orbit coupling. The starts are the lowest form and the highest saddle of the lowest path for long-range travel that a search with elastic bands had found in r²SCAN, without strain and with an older build. r²SCAN relaxed the atoms to 0.005 eV/Å without strain, and to 0.01 at each strain of the series. The saddle, to twice those forces, came from a minimum-mode search that tested its curvature and order once but not its ends, and was mostly followed by relaxations across that mode and our own Newton steps along it. HSE06 and PBEsol each moved the atoms again, without strain. Each method has its own lattice and elastic constants, and its cutoff's middle is 570 eV in r²SCAN, 510 eV in HSE06 and 510 eV in PBEsol. Each relaxed cell was searched for lower electronic states, with an open shell's net spin held. A strained one starts from the unstrained structure and magnetic order, so another form may come lower under strain. Dipoles come from the stress less the perfect supercell's, averaged over the defect's own symmetry.", "known_error": "This kind missed its check against measurements. The main methods missed five measured migration volumes, all small, by 93% of their mean size on average. Only one was in a host with a gap, germanium, where r²SCAN has the right sign but over twice the size. No saddle's anisotropy was checked. A migration volume can depend on the supercell's size, mostly in oxides and Ge. In r²SCAN a larger supercell changed 13 of 77 migration volumes by over 10% and 0.5 Å³, with a median of 19% among those. Ten of them were among the 32 in oxides, and two among the five in Ge.", "definitions": "Strain and stress are positive in tension. The conventional cell's a lies along x and its b in the plane of x and y, and tensors are listed as xx, yy, zz, yz, xz and xy. The elastic dipole is minus the formation energy's slope in the strain, with the atoms' chemical potentials fixed. The relaxation volume is that energy's slope in the pressure, where 1 Å³ is 6.24 meV/GPa. It's the crystal's change of volume at a fixed number of sites. An atom's listed neighbours are only its nearest, and may leave out bonds that are over about a tenth longer. The barrier is the saddle's energy over the lowest form's, which needn't lie beside it, and leaves out the defect's formation. The migration dipole is the saddle's less the mean over the lowest form's orientations, and a positive migration volume means that pressure raises the barrier. Under biaxial strain the crystal is a film on the named plane with a free face, and under uniaxial stress a bar along the named direction with free sides, both by linear elasticity. Slopes are for the printed orientation under each equivalent plane or direction. The series takes at each sign the one that lowers the energy most, as if the defect could turn, and does so for the form and the saddle separately, so it gives the easiest copy of this hop, which needn't be enough for long-range travel. The barrier's slopes hold only while a strain splits the lowest form's orientations by less than kT.", "notes": ["In its lowest form the added Cr has taken a site of Be, and the atom between the sites is the Be that it ousted.", "This charge needn't be the stable one at a given Fermi level.", "The series changes the barrier by more than the margin at which the search met another saddle on this path and another form. No such rival was strained, so at the larger strains this needn't be the barrier to travel.", "All the methods share a supercell and k-point that needn't have the host's symmetry. Where an unpaired electron has nearly equal orbitals to choose from, that can pick one or turn the dipole."], "host_crystal": {"space_group": "P6_3mc", "a_b_c_Å": {"r²SCAN": [2.691, 2.691, 4.371], "HSE06": [2.684, 2.684, 4.357], "PBEsol": [2.692, 2.692, 4.371]}, "volume_per_atom_Å3": {"r²SCAN": 6.85, "HSE06": 6.8, "PBEsol": 6.86}, "bulk_modulus_GPa": {"r²SCAN": 225, "HSE06": 228, "PBEsol": 217}, "elastic_constants_in_r²SCAN_GPa": {"C11": 462, "C12": 125, "C13": 87, "C33": 501, "C44": 149, "C66": 168}, "band_gap_eV": {"r²SCAN": 8.56, "HSE06": 9.65, "PBEsol": 7.52}, "gap_under_pressure_meV_per_GPa": {"r²SCAN": 49.3, "HSE06": 50.0, "PBEsol": 48.1}}, "lowest_form": {"charge": 0, "net_spin_μB": 4, "structure_in_r²SCAN": {"point_group_within_0.04_Å": "m", "in_words": "One Cr has 3 O at 1.94 to 2.02 Å, 1 Be at 2.06 Å, 1 O at 2.19 Å and 2 Be at 2.47 to 2.48 Å, and lies 0.26 Å from a site of Be, which in the perfect crystal has 4 neighbours at a mean 1.65 Å. One Be lies between the sites, with 3 O at 1.59 to 1.63 Å, 5 Be at 2.02 to 2.07 Å and 1 Cr at 2.06 Å. The host's other largest moves are O by 0.44 Å, O by 0.44 Å and O by 0.33 Å. The largest moments, in μB, are 3.42 on Cr.", "nearest_atoms_Å": ["Be 0.00 -0.70 0.75", "Cr 0.00 0.71 -0.75", "O -1.29 -1.47 1.26", "O 1.29 -1.47 1.26", "O 0.00 0.78 1.44", "O 1.72 0.00 -1.28", "O -1.72 0.00 -1.29", "O 0.00 2.67 -1.17", "Be 0.00 -2.41 1.83", "Be -1.47 0.15 1.85", "Be 1.48 0.15 1.85", "Be -1.27 -1.42 -0.73", "Be 1.27 -1.42 -0.72"]}, "elastic_dipole_eV": {"r²SCAN": [24.5, 24.8, 39.7, -2.1, 0.0, 0.0], "HSE06": [24.4, 25.1, 40.7, -2.3, 0.0, 0.0], "PBEsol": [23.5, 23.4, 36.1, -1.7, 0.0, 0.0]}, "relaxation_volume_Å3": {"r²SCAN": 21.1, "HSE06": 21.1, "PBEsol": 20.4}}, "saddle": {"charge": 0, "net_spin_μB": 4, "structure_in_r²SCAN": {"point_group_within_0.04_Å": "m", "in_words": "One Cr lies between the sites, with 2 O at 1.81 to 1.91 Å, 2 Be at 1.94 to 1.96 Å, 2 O at 2.25 Å and 2 Be at 2.31 Å. One O has 2 Be at 1.50 Å and 1 Cr at 1.81 Å, and lies 0.62 Å from a site of O, which in the perfect crystal has 4 neighbours at a mean 1.65 Å. The host's other largest moves are Be by 0.69 Å, Be by 0.57 Å and O by 0.50 Å. The largest moments, in μB, are 3.12 on Cr and 0.14 on O.", "nearest_atoms_Å": ["O 0.65 0.38 0.51", "Cr -0.65 -0.38 -0.51", "Be 0.26 1.77 0.90", "Be 1.66 -0.66 0.90", "O -1.61 -0.93 -2.06", "Be 0.67 0.39 -1.69", "Be -1.63 -0.94 1.10", "O -1.30 -2.37 0.32", "O -2.70 0.06 0.33", "Be -2.71 0.06 -1.44", "Be -1.31 -2.38 -1.44"]}, "Bader_charges_and_volumes_in_r²SCAN": "Cr +0.09 e and 12.7 Å³; O -1.61 e and 11.0 Å³", "elastic_dipole_eV": {"r²SCAN": [40.2, 29.4, 27.0, -0.6, -1.1, 9.3], "HSE06": [40.6, 29.7, 26.6, -0.6, -1.0, 9.4], "PBEsol": [37.4, 28.0, 26.0, -0.7, -1.2, 8.1]}, "relaxation_volume_Å3": {"r²SCAN": 23.0, "HSE06": 22.7, "PBEsol": 22.5}}, "hop": {"largest_moves_between_its_ends": "Cr by (-0.6, 0.2, 1.2) Å, Be by (-0.1, 0.0, 1.2) Å and O by (0.5, 0.2, -0.6) Å", "barrier_eV": {"r²SCAN": 1.62, "HSE06": 1.78, "PBEsol": 1.44}, "migration_dipole_eV": {"r²SCAN": [15.6, 4.8, -12.7, -0.6, -1.1, 9.3], "HSE06": [15.9, 5.0, -14.1, -0.6, -1.0, 9.4], "PBEsol": [13.9, 4.5, -10.1, -0.7, -1.2, 8.1]}, "migration_volume_Å3": {"r²SCAN": 1.8, "HSE06": 1.6, "PBEsol": 2.1}, "slopes_of_the_barrier": {"meV_per_%_of_biaxial_strain": {"(0 0 1)": {"r²SCAN": -247, "HSE06": -259, "PBEsol": -222}}, "meV_per_%_of_strain_under_uniaxial_stress": {"[1 0 0], [1 1 0]": {"r²SCAN": -160, "HSE06": -165, "PBEsol": -142}, "[0 1 0]": {"r²SCAN": 41, "HSE06": 38, "PBEsol": 35}}}, "classical_rates_with_an_assumed_prefactor_of_1e13_per_s": {"at_400_°C": {"log10_of_hops_per_s": {"r²SCAN": 0.9, "HSE06": -0.3, "PBEsol": 2.2}, "factor_at_1_GPa_of_pressure": {"r²SCAN": 0.82, "HSE06": 0.84, "PBEsol": 0.8}, "range_of_the_methods_in_decades": 2.6}}}, "agreement_of_the_methods": "Each of the defect's volumes and slopes has 3 methods. Of the 6 that aren't close to zero, they agree on every sign, and their range is a median 14% of the largest size.", "series_in_r²SCAN": {"hydrostatic_pressure": {"volume_change_%": [-1.5, 0.0, 1.5], "pressure_GPa": [3.47, 0.0, -3.27], "lowest_form": {"change_in_formation_energy_meV": [450, 0, -440], "mean_distance_from_Cr_to_its_3_nearest_O_Å": [1.955, 1.963, 1.97]}, "saddle": {"change_in_formation_energy_meV": [489, 0, -477], "mean_distance_from_Cr_to_its_2_nearest_O_Å": [1.853, 1.858, 1.864]}, "barrier_eV": [1.662, 1.623, 1.586]}, "biaxial_strain_on_(0 0 1)": {"strain_%": [-2.0, -1.0, 0.0, 1.0, 2.0], "stress_GPa": [-12.19, -5.82, 0.0, 5.32, 10.16], "volume_change_per_unit_strain": 1.65, "lowest_form": {"change_in_formation_energy_meV": [661, 345, 0, -361, -730], "mean_distance_from_Cr_to_its_3_nearest_O_Å": [1.955, 1.958, 1.963, 1.973, 1.985]}, "saddle": {"change_in_formation_energy_meV": [1214, 605, 0, -600, -1194], "mean_distance_from_Cr_to_its_2_nearest_O_Å": [1.853, 1.855, 1.858, 1.862, 1.866]}, "barrier_eV": [2.175, 1.882, 1.623, 1.384, 1.158]}, "uniaxial_stress_along_[1 0 0]_unless_another_is_named": {"strain_%": [-1.0, 0.0, 1.0], "stress_GPa": [-4.33, 0.0, 4.08], "volume_change_per_unit_strain": 0.62, "lowest_form": {"direction": ["[1 0 0]", null, "[1 1 0]"], "change_in_formation_energy_meV": [129, 0, -138], "mean_distance_from_Cr_to_its_3_nearest_O_Å": [1.964, 1.963, 1.968]}, "saddle": {"direction": ["[0 1 0]", null, "[1 0 0]"], "change_in_formation_energy_meV": [89, 0, -296], "mean_distance_from_Cr_to_its_2_nearest_O_Å": [1.857, 1.858, 1.86]}, "barrier_eV": [1.583, 1.623, 1.465]}}, "run_times": ["r²SCAN relaxation and search for lower states of the perfect supercell, in the DFT code (224 atoms): 176 s on 8 vCPUs (AMD EPYC).", "r²SCAN relaxation and search for lower states, in the DFT code (225 atoms): 344 s on 8 vCPUs (AMD EPYC 9755).", "r²SCAN relaxations and searches for lower states under strain of the perfect supercell, in the DFT code, 5 runs (224 atoms): 192 to 613 s each on 8 vCPUs (AMD EPYC).", "r²SCAN relaxations and searches for lower states under strain, in the DFT code (225 atoms): 2,295 s on 8 vCPUs (AMD EPYC 9755).", "r²SCAN saddle search and search for lower states, in the DFT code (225 atoms): 1,582 s on 8 vCPUs (AMD EPYC 9755).", "r²SCAN saddle searches and searches for lower states under strain, in the DFT code (225 atoms): 2,575 s on 8 vCPUs (AMD EPYC 9755).", "HSE06 relaxation and search for lower states of the perfect supercell, in the DFT code (224 atoms): 24 s on one H200.", "HSE06 relaxation and search for lower states, in the DFT code (225 atoms): 29 s on one H100.", "HSE06 saddle search and search for lower states, in the DFT code (225 atoms): 34 s on one H100.", "PBEsol relaxation and search for lower states of the perfect supercell, in the DFT code (224 atoms): 72 s on 8 vCPUs (AMD EPYC).", "PBEsol relaxation and search for lower states, in the DFT code (225 atoms): 178 s on 8 vCPUs (AMD EPYC 9755).", "PBEsol saddle search and search for lower states, in the DFT code (225 atoms): 256 s on 8 vCPUs (AMD EPYC 9755)."]}